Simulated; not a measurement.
{"formula": "La3InO", "space_group": "Pm-3m", "property": "relaxed structure and formation energy", "method": {"name": "r²SCAN+rVV10", "program": "dft", "known_error": "On compounds with a large volume per atom in our tests, it missed measured formation enthalpies by 0.06 eV per atom and volumes by 1.7% on average. Its competing phases and elements may have used one too. Put on one zero, their energies agreed within 0.13 meV per atom in nine of ten, but about one magnetic run in fifty ended in another state."}, "notes": ["A learned potential took the relaxation's first steps, and DFT finished it. No distortion of lower symmetry was looked for, except any that an order of spins or orbitals brings, so the crystal may be unstable against one.", "The hull is built from a list of measured and predicted phases of these elements, in the same method. Most of those were relaxed by a learned potential and then loosely by DFT, which in a few left the potential's cell as it was.", "The states at the Fermi level are averaged over about 0.1 eV.", "The formation energy is relative to double hcp La, fcc In and O₂ molecules.", "Our list of phases has no other structure of this formula, so none was compared."], "values": {"formation_energy_eV_per_atom": -1.626, "energy_above_hull_meV_per_atom": 0, "cohesive_energy_eV_per_atom": 5.26, "band_gap_eV": 0.0, "states_at_fermi_level_per_eV_per_atom": 0.52, "unenhanced_sommerfeld_coefficient_mJ_per_K2_per_mol_of_atoms": 1.22, "density_g_per_cm3": 7.01, "volume_Å3_per_atom": 25.94, "magnetic_order": "none", "dimensions_of_bonding": 3, "is_polar": false, "nearest_neighbours_Å": {"La–O": 2.53, "La–In": 3.58}, "neighbours": {"La": "2 O at 2.53 Å (180° apart), 8 La at 3.58 Å and 4 In at 3.58 Å", "In": "12 La at 3.58 Å [cuboctahedron]", "O": "6 La at 2.53 Å [OLa₆ octahedron]"}, "lowest_mixture_of_other_formulas": [{"formula": "La3In", "space_group": "P6_3/mmc", "share_of_atoms": 0.457, "formation_energy_eV_per_atom": -0.398, "structure_is_by_analogy": true}, {"formula": "La2O3", "space_group": "P-3m1", "share_of_atoms": 0.286, "formation_energy_eV_per_atom": -3.738, "structure_is_from": "the Materials Project"}, {"formula": "La5In3O", "space_group": "I4/mcm", "share_of_atoms": 0.257, "formation_energy_eV_per_atom": -1.168, "structure_is_by_analogy": true}], "energy_above_that_mixture_meV_per_atom": -75}, "measured": ["Measured: band gap 0 eV (perovskite, a metal, no gap)."], "structure": {"cell": {"a": 5.062}, "sites": [["La", "3c", 0, 0.5, 0.5], ["In", "1a", 0, 0, 0], ["O", "1b", 0.5, 0.5, 0.5]], "relaxed_in": "r²SCAN+rVV10", "before_relaxation": {"source": "a calculated one from the Alexandria database", "space_group": "Pm-3m", "cell": {"a": 5.089}, "sites": [["La", "3c", 0, 0.5, 0.5], ["In", "1a", 0, 0, 0], ["O", "1b", 0.5, 0.5, 0.5]]}}, "notes_on_the_results": {"notes": ["The La₃In in the mixture lies 6 meV per atom below a measured form, which is in space group Pm-3m (COD 1538828).", "The relaxed crystal is itself among the listed phases, one built by analogy with a form of Pr₃InO.", "Weak moments appear on a coarse mesh of k-points, but not on the finest."]}, "run_times": {"relaxation_and_ground_state": ["The learned potential PET-MAD, first guess at the structure, which DFT may not use (5 atoms): 9 s on 4 vCPUs (AMD EPYC).", "r²SCAN+rVV10 single point, 7 runs (5 atoms): from 6 s (5×5×5 k-mesh, spin-polarised) to 11 s (500 k-points, spin-polarised, light settings) on 4 vCPUs (AMD EPYC), summing to 58 s.", "r²SCAN+rVV10 single point, 3 runs (10 atoms, spin-polarised, light settings): from 8 s (6×6×6 k-mesh) to 11 s (216 k-points) on 16 vCPUs (AMD EPYC), summing to 27 s.", "r²SCAN+rVV10 relaxation (5 atoms, 500 k-points, spin-polarised, 3 steps): 7 s on 16 vCPUs (AMD EPYC).", "r²SCAN+rVV10 single point with band energies (5 atoms, 500 k-points, bands at 78 k-points): 9 s on 4 vCPUs (Intel Xeon).", "Together these used 14 vCPU-minutes."]}}